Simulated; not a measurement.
{"formula": "KBaOsO4", "space_group": "I4mm", "property": "orbital make-up of the electronic states", "method": {"name": "r²SCAN, with Löwdin's projections of the states", "program": "our DFT code", "known_error": "In our tests on 61 crystals, our DFT code and VASP agreed within 0.05 eV on a centre and 1 point on a share nine times in ten, but another choice of orbitals often changes a share by 10 to 60% of itself, and typically moves a centre by 0.1 eV, or by 0.3 for an early metal's d and 0.7 for a metal's p."}, "notes": ["Our DFT code projects the states on free atoms' orbitals, made orthogonal by Löwdin's method, and our own script averages over energy, so counts and shares are approximate.", "A shell's centre is the mean energy of the middle 80% of its filled states, over all its element's atoms, and its marks are the means around their 10% and 90% points. Its count includes its share of the bonds, so a formally empty shell has one too.", "What a shell has below the lowest energy that is counted, as in the 2s bands of N, O and F, is left out, so its count can be short.", "Energies are from the valence-band top, and states are counted down to −12 eV, or −17 for K 3p and Ba 5p. A shell may have gaps between its marks, so its centre is a mean and needn't be a level. Weight in a distant band can pull a mark far out, and the centre too.", "The shares of the highest filled and the lowest empty state are means over any states that are degenerate with them. Those within 0.3 eV can differ, since a flatter band nearby can outweigh that state.", "The rest of the states lies in shells that aren't named, such as most elements' outer s, or in no orbital, as between the atoms. Most metals' empty p shells aren't projected on, so their neighbours' counts and shares take in part of that weight.", "The empty d shell of Ba is projected on for the shares, and not for the counts.", "The d shell of Ba is wide enough to take in part of the neighbours' states, so its weight in the filled states can be too high.", "These states are calculated without spin–orbit coupling, which would split Ba 5p and Os 5d.", "The remaining notes are on the crystal's structure and ground state.", "The magnetic orders were compared without spin–orbit coupling, which is strong on Os, and can change which is lowest.", "r²SCAN can choose the wrong magnetic order, or give one to a crystal that really has none."], "caution": "The crystal's structure or ground state is in some doubt; see the notes after the results.", "structure": {"cell": {"a": 3.925, "c": 13.407}, "sites": [["K", "2a", 0, 0, 0], ["Ba", "2a", 0, 0, 0.3027], ["Os", "2a", 0, 0, 0.6438], ["O", "2a", 0, 0, 0.5005], ["O", "2a", 0, 0, 0.7945], ["O", "4b", 0, 0.5, 0.15]], "relaxed_in": "r²SCAN", "starting_structure": "a calculated one from the Alexandria database"}, "values": {"filled_shells": {"K 3p": {"electrons_per_atom": 5.9, "centre_eV": -12.92, "lower_mark_eV": -13.0, "upper_mark_eV": -12.7}, "Ba 5p": {"electrons_per_atom": 5.9, "centre_eV": -11.83, "lower_mark_eV": -12.2, "upper_mark_eV": -10.5}, "Os 5d": {"electrons_per_atom": 5.3, "centre_eV": -4.47, "lower_mark_eV": -7.6, "upper_mark_eV": -0.2}, "O 2p": {"electrons_per_atom": 5.0, "centre_eV": -3.49, "lower_mark_eV": -6.8, "upper_mark_eV": -1.3}}, "shares_within_0.3_eV_of_the_valence_band_top_percent": {"O 2p": 52, "Os 5d": 42, "Ba 5d": 3, "the rest": 3}, "shares_within_0.3_eV_of_the_conduction_band_bottom_percent": {"Os 5d": 64, "O 2p": 31, "Ba 5d": 2, "the rest": 3}, "shares_of_the_highest_filled_state_percent": {"O 2p": 60, "Os 5d": 38, "the rest": 2}, "shares_of_the_lowest_empty_state_percent": {"Os 5d": 66, "O 2p": 29, "Ba 5d": 2, "the rest": 3}}, "ground_state": {"method": "r²SCAN", "program": "our DFT code", "energy_above_hull_meV_per_atom": 3, "magnetic_order": "antiferromagnetic"}, "notes_on_the_results": {"notes": ["The highest energy at which K 3p holds most of the states is −12.75 eV, and the next band begins 0.35 eV above that. The highest energy at which Ba 5p holds most of the states is −11.50 eV, and the next band begins 2.75 eV above that.", "The remaining notes are on the crystal's structure and ground state.", "Without a U, the gap in r²SCAN of a compound with moments on an open d shell can be several times too narrow."]}, "run_times": {"this_property": ["Our DFT code, r²SCAN single point with density of states, 2 runs (14 atoms, 6×6×6 k-mesh, 1,210-point k-mesh for the density of states, spin-polarised): 2.6 to 2.8 min each on 16 vCPUs (Intel Xeon).", "Of these, the runs added for the analysis of the shells (methods run: r²SCAN) used 45 vCPU-minutes.", "Of these, the runs added for the analysis of the band edges (methods run: r²SCAN) used 42 vCPU-minutes.", "A calculation may also rest on runs that weren't added for it."]}}